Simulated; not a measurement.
{"formula": "Co3O4", "space_group": "Fd-3m", "property": "orbital make-up of the electronic states", "method": {"name": "r²SCAN+U (U = 2.3 eV on Co), with Löwdin's projections of the states", "program": "our DFT code", "known_error": "In our tests on eleven compounds of Cr to Ni, VASP's U, which acts on other orbitals than our DFT code's, gave the d states 1 to 9 points more of the valence edge, in one made the lowest empty state another band's, and moved the d states' centre up by up to 0.4 eV and the anion's p down by up to 0.6 in the five where those were compared, while another choice of orbitals often changes a share by 10 to 60% of itself."}, "notes": ["Our DFT code projects the states on free atoms' orbitals, made orthogonal by Löwdin's method, and our own script averages over energy, so counts and shares are approximate.", "A shell's centre is the mean energy of the middle 80% of its filled states, over all its element's atoms, and its marks are the means around their 10% and 90% points. Its count includes its share of the bonds, so a formally empty shell has one too.", "What a shell has below the lowest energy that is counted, as in the 2s bands of N, O and F, is left out, so its count can be short.", "Energies are from the valence-band top, and states are counted down to −12 eV. A shell may have gaps between its marks, so its centre is a mean and needn't be a level. Weight in a distant band can pull a mark far out, and the centre too.", "The U lowers the filled states of the shell that it acts on and raises the empty ones, so these figures depend on its size.", "The shares of the highest filled and the lowest empty state are means over any states that are degenerate with them. Those within 0.3 eV can differ, since a flatter band nearby can outweigh that state.", "The rest of the states lies in shells that aren't named, such as most elements' outer s, or in no orbital, as between the atoms. Most metals' empty p shells aren't projected on, so their neighbours' counts and shares take in part of that weight.", "The remaining notes are on the crystal's structure and ground state.", "In our tests on oxides, the gap in r²SCAN with a U missed measured ones by 0.5 eV on average, and was about as often too wide as too narrow.", "r²SCAN+U can choose the wrong magnetic order, or give one to a crystal that really has none."], "caution": "The crystal's structure or ground state is in some doubt; see the notes after the results.", "values": {"filled_shells": {"Co 3d": {"electrons_per_atom": 7.2, "centre_eV": -2.23, "lower_mark_eV": -5.4, "upper_mark_eV": -0.5}, "O 2p": {"electrons_per_atom": 5.1, "centre_eV": -3.78, "lower_mark_eV": -6.2, "upper_mark_eV": -0.8}}, "shares_within_0.3_eV_of_the_valence_band_top_percent": {"Co 3d": 63, "O 2p": 35, "the rest": 1}, "shares_within_0.3_eV_of_the_conduction_band_bottom_percent": {"Co 3d": 74, "O 2p": 13, "the rest": 13}, "shares_of_the_highest_filled_state_percent": {"Co 3d": 60, "O 2p": 39, "the rest": 1}, "shares_of_the_lowest_empty_state_percent": {"Co 3d": 74, "O 2p": 10, "the rest": 16}}, "structure": {"origin_choice": 2, "cell": {"a": 8.084}, "sites": [["Co", "8a", 0.125, 0.125, 0.125], ["Co", "16d", 0.5, 0.5, 0.5], ["O", "32e", 0.2639, 0.2639, 0.2639]], "relaxed_in": "r²SCAN+U (U = 2.3 eV on Co)", "starting_structure": "a measured one from the Crystallography Open Database"}, "ground_state": {"method": "r²SCAN+U", "program": "our DFT code", "energy_above_hull_meV_per_atom": 0, "magnetic_order": "antiferromagnetic"}, "notes_on_the_results": {"notes": ["The remaining notes are on the crystal's structure and ground state.", "The electrons with a U may settle in several states, and this is the lowest that a search found in this cell."]}, "run_times": {"this_property": ["Our DFT code, r²SCAN+U single point with density of states (28 atoms, 5×5×5 k-mesh, 12×12×12 k-mesh for the density of states, spin-polarised): 89 s on 16 vCPUs (AMD EPYC)."]}}